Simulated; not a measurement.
{"series": "Binding of C₂H₃O₂⁻, to give Ga(III) with n × acetate, at a net charge of +3 − n", "what_changes": "the number of ligands, n", "about": "These values are gathered from the members' own records, and the series may have further members that aren't given here. A pair of members is compared in the methods that have both. The methods disagree on it if two put it in opposite orders, each by more than any stated margin, and it's otherwise too close to tell if one is within that margin. Signs are counted likewise. A percentage is null where the mean size is within the margin. Agreement between methods doesn't show that they're right.", "quantities": [{"quantity": "log₁₀ K of binding, with 12 outer waters", "methods_and_checks": ["Single points in def2-TZVPD and SMD water, with any CCSD(T) in a local approximation (DLPNO) and near its basis limit, on B3LYP-D4's structures and vibrations of the lowest forms that a learned potential proposed, at 25 °C. Any CCSD(T) has ωB97M-V's outer waters. All methods share their arrangements, which scatter by about 6 kJ/mol a solute, so small differences between members may be chance. Against 553 binding constants that were measured, or follow from measured constants, ωB97M-V's values with 12 outer waters were 2.5 powers of ten off on average (50% of their mean size), with a mean error of +1.8. The other methods' average misses were: PBE0-D3(BJ) 3.3, r²SCAN-D4 2.9, CCSD(T) 2.5 (on 131). Between like-charged cases that differ only in the ion or the ligand, the 2741 changes were off by 67% of their measured mean size, and 92% of the 1754 of a power of ten or more had the right sign. Within one oxidation state, the 2708 changes were off by 67% of their measured mean size, and 92% of the 1736 of a power of ten or more had the right sign. The check of ωB97M-V, whose marks were 2 powers of ten, 50% and 85%, was missed."], "members": [{"member": "n = 1", "note": "[Ga(H₂O)₆]³⁺ + C₂H₃O₂⁻ ⇌ [Ga(C₂H₃O₂)(H₂O)₅]²⁺ + H₂O. Its record lists a doubt.", "ωB97M-V": 4.5, "PBE0-D3(BJ)": 5.3, "r²SCAN-D4": 4.8, "CCSD(T)": 5.3}, {"member": "n = 2", "note": "[Ga(C₂H₃O₂)(H₂O)₅]²⁺ + C₂H₃O₂⁻ ⇌ [Ga(C₂H₃O₂)₂(H₂O)₄]⁺ + H₂O. Its record lists a doubt.", "ωB97M-V": 3.5, "PBE0-D3(BJ)": 2.8, "r²SCAN-D4": 2.2, "CCSD(T)": 4.2}, {"member": "n = 3", "note": "[Ga(C₂H₃O₂)₂(H₂O)₄]⁺ + C₂H₃O₂⁻ ⇌ [Ga(C₂H₃O₂)₃(H₂O)₃] + H₂O.", "ωB97M-V": 2.2, "PBE0-D3(BJ)": 3.4, "r²SCAN-D4": 2.9}], "agreement": {"margin": 0.5, "all methods": {"on_each_member's_sign": {"agree": 3, "disagree": 0}, "on_each_pair's_order": {"agree": 2, "disagree": 1}}, "PBE0-D3(BJ) against ωB97M-V": {"on_each_member's_sign": {"agree": 3, "disagree": 0}, "on_each_pair's_order": {"agree": 2, "disagree": 1}, "mean_difference": 0.433, "mean_absolute_difference_as_percent_of_the_mean_size": 26.5, "mean_absolute_difference_in_changes_between_members_as_percent_of_their_mean_size": 82.6}, "r²SCAN-D4 against ωB97M-V": {"on_each_member's_sign": {"agree": 3, "disagree": 0}, "on_each_pair's_order": {"agree": 2, "disagree": 1}, "mean_difference": -0.1, "mean_absolute_difference_as_percent_of_the_mean_size": 22.5, "mean_absolute_difference_in_changes_between_members_as_percent_of_their_mean_size": 87.0}, "CCSD(T) against ωB97M-V": {"on_each_member's_sign": {"agree": 2, "disagree": 0}, "on_each_pair's_order": {"agree": 1, "disagree": 0}, "mean_difference": 0.75, "mean_absolute_difference_as_percent_of_the_mean_size": 18.8, "mean_absolute_difference_in_changes_between_members_as_percent_of_their_mean_size": 10.0}}}, {"quantity": "log₁₀ K of binding, with no outer waters", "methods_and_checks": ["Single points in def2-TZVPD and SMD water, with any CCSD(T) in a local approximation (DLPNO) and near its basis limit, on B3LYP-D4's structures and vibrations of the lowest forms that a learned potential proposed, at 25 °C. Each species' form was chosen by ωB97M-V, allowing for outer waters, and so needn't be its lowest without them, or in another method. Against 553 binding constants that were measured, or follow from measured constants, ωB97M-V's values with no outer waters were 9.3 powers of ten off on average (185% of their mean size), with a mean error of +9.3. The other methods' average misses were: PBE0-D3(BJ) 10.0, r²SCAN-D4 10.1, LC-ωPBE-D3(BJ) 10.4, CCSD(T) 9.1 (on 188). Between like-charged cases that differ only in the ion or the ligand, the 2741 changes were off by 121% of their measured mean size, and 93% of the 1754 of a power of ten or more had the right sign. Within one oxidation state, the 2708 changes were off by 120% of their measured mean size, and 93% of the 1736 of a power of ten or more had the right sign. The check of ωB97M-V, whose marks were 2 powers of ten, 50% and 85%, was missed."], "members": [{"member": "n = 1", "note": "[Ga(H₂O)₆]³⁺ + C₂H₃O₂⁻ ⇌ [Ga(C₂H₃O₂)(H₂O)₅]²⁺ + H₂O. Its record lists a doubt.", "ωB97M-V": 14.3, "PBE0-D3(BJ)": 14.9, "r²SCAN-D4": 15.3, "LC-ωPBE-D3(BJ)": 14.4, "CCSD(T)": 15.1}, {"member": "n = 2", "note": "[Ga(C₂H₃O₂)(H₂O)₅]²⁺ + C₂H₃O₂⁻ ⇌ [Ga(C₂H₃O₂)₂(H₂O)₄]⁺ + H₂O. Its record lists a doubt.", "ωB97M-V": 11.8, "PBE0-D3(BJ)": 12.2, "r²SCAN-D4": 12.6, "LC-ωPBE-D3(BJ)": 11.7, "CCSD(T)": 12.5}, {"member": "n = 3", "note": "[Ga(C₂H₃O₂)₂(H₂O)₄]⁺ + C₂H₃O₂⁻ ⇌ [Ga(C₂H₃O₂)₃(H₂O)₃] + H₂O.", "ωB97M-V": 9.5, "PBE0-D3(BJ)": 9.8, "r²SCAN-D4": 10.4, "LC-ωPBE-D3(BJ)": 9.4}], "agreement": {"margin": 0.5, "all methods": {"on_each_member's_sign": {"agree": 3, "disagree": 0}, "on_each_pair's_order": {"agree": 3, "disagree": 0}}, "PBE0-D3(BJ) against ωB97M-V": {"on_each_member's_sign": {"agree": 3, "disagree": 0}, "on_each_pair's_order": {"agree": 3, "disagree": 0}, "mean_difference": 0.433, "mean_absolute_difference_as_percent_of_the_mean_size": 3.7, "mean_absolute_difference_in_changes_between_members_as_percent_of_their_mean_size": 6.2}, "r²SCAN-D4 against ωB97M-V": {"on_each_member's_sign": {"agree": 3, "disagree": 0}, "on_each_pair's_order": {"agree": 3, "disagree": 0}, "mean_difference": 0.9, "mean_absolute_difference_as_percent_of_the_mean_size": 7.6, "mean_absolute_difference_in_changes_between_members_as_percent_of_their_mean_size": 4.2}, "LC-ωPBE-D3(BJ) against ωB97M-V": {"on_each_member's_sign": {"agree": 3, "disagree": 0}, "on_each_pair's_order": {"agree": 3, "disagree": 0}, "mean_difference": -0.0333, "mean_absolute_difference_as_percent_of_the_mean_size": 0.8, "mean_absolute_difference_in_changes_between_members_as_percent_of_their_mean_size": 4.2}, "CCSD(T) against ωB97M-V": {"on_each_member's_sign": {"agree": 2, "disagree": 0}, "on_each_pair's_order": {"agree": 1, "disagree": 0}, "mean_difference": 0.75, "mean_absolute_difference_as_percent_of_the_mean_size": 5.7, "mean_absolute_difference_in_changes_between_members_as_percent_of_their_mean_size": 4.0}}}, {"quantity": "the product's shortest bond from the centre to that ligand, in Å", "methods_and_checks": ["B3LYP-D4 in C-PCM water, with no outer waters. Each species' form was chosen by ωB97M-V, allowing for outer waters, and so needn't be its lowest without them, or in another method."], "members": [{"member": "n = 1", "note": "In [Ga(C₂H₃O₂)(H₂O)₅]²⁺.", "B3LYP-D4": 1.931}, {"member": "n = 2", "note": "In [Ga(C₂H₃O₂)₂(H₂O)₄]⁺.", "B3LYP-D4": 1.941}, {"member": "n = 3", "note": "In [Ga(C₂H₃O₂)₃(H₂O)₃].", "B3LYP-D4": 1.967}]}]}